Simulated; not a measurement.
{"formula": "C14H13NO7", "space_group": "P2_1", "property": "orbital make-up of the electronic states", "method": {"name": "r²SCAN+rVV10, with Löwdin's projections of the states", "program": "our DFT code", "known_error": "In our tests on 61 crystals, our DFT code and VASP agreed within 0.05 eV on a centre and 1 point on a share nine times in ten, but another choice of orbitals often changes a share by 10 to 60% of itself, and typically moves a centre by 0.1 eV, or by 0.3 for an early metal's d and 0.7 for a metal's p."}, "notes": ["Our DFT code projects the states on free atoms' orbitals, made orthogonal by Löwdin's method, and our own script averages over energy, so counts and shares are approximate.", "A shell's centre is the mean energy of the middle 80% of its filled states, over all its element's atoms, and its marks are the means around their 10% and 90% points. Its count includes its share of the bonds, so a formally empty shell has one too.", "What a shell has below the lowest energy that is counted, as in the 2s bands of N, O and F, is left out, so its count can be short.", "Energies are from the valence-band top, and states are counted down to −12 eV. A shell may have gaps between its marks, so its centre is a mean and needn't be a level. Weight in a distant band can pull a mark far out, and the centre too.", "The shares of the highest filled and the lowest empty state are means over any states that are degenerate with them. Those within 0.3 eV can differ, since a flatter band nearby can outweigh that state.", "The rest of the states lies in shells that aren't named, such as most elements' outer s, or in no orbital, as between the atoms.", "The remaining notes are on the crystal's structure and ground state.", "In a crystal of molecules, the gap in r²SCAN+rVV10 was typically 35 to 45% narrower than by G₀W₀ in our tests."], "values": {"filled_shells": {"C 2p": {"electrons_per_atom": 2.6, "centre_eV": -4.73, "lower_mark_eV": -8.9, "upper_mark_eV": -1.0}, "H 1s": {"electrons_per_atom": 0.7, "centre_eV": -5.21, "lower_mark_eV": -9.7, "upper_mark_eV": -2.1}, "O 2p": {"electrons_per_atom": 4.4, "centre_eV": -3.34, "lower_mark_eV": -7.6, "upper_mark_eV": -0.6}, "N 2p": {"electrons_per_atom": 1.9, "centre_eV": -7.58, "lower_mark_eV": -8.3, "upper_mark_eV": -6.0}}, "shares_within_0.3_eV_of_the_valence_band_top_percent": {"O 2p": 48, "C 2p": 43, "H 1s": 5, "the rest": 3}, "shares_within_0.3_eV_of_the_conduction_band_bottom_percent": {"C 2p": 46, "O 2p": 35, "N 2p": 16, "the rest": 3}, "shares_of_the_highest_filled_state_percent": {"O 2p": 54, "C 2p": 36, "H 1s": 7, "the rest": 3}, "shares_of_the_lowest_empty_state_percent": {"C 2p": 48, "O 2p": 34, "N 2p": 15, "H 1s": 1, "the rest": 3}}, "structure": {"cell": {"a": 9.062, "b": 6.905, "c": 10.658, "beta": 101.83}, "sites": [["C", "2a", -0.0098, 0, 0.0795], ["C", "2a", 0.1151, 0.2798, 0.5867], ["C", "2a", 0.1325, 0.008, 0.7236], ["C", "2a", 0.1833, 0.7402, 0.8882], ["C", "2a", 0.2444, 0.8537, 0.7878], ["C", "2a", 0.265, 0.0324, 0.3485], ["C", "2a", 0.2997, 0.1916, 0.2816], ["C", "2a", 0.36, 0.8729, 0.3604], ["C", "2a", 0.3974, 0.1223, 0.9118], ["C", "2a", 0.3964, 0.9401, 0.8422], ["C", "2a", 0.4319, 0.1951, 0.2317], ["C", "2a", 0.4675, 0.3715, 0.1703], ["C", "2a", 0.4861, 0.8664, 0.3057], ["C", "2a", 0.4781, 0.5279, 0.7585], ["H", "2a", 0.0155, 0.226, 0.5211], ["H", "2a", 0.0717, 0.0866, 0.0418], ["H", "2a", 0.0459, 0.8808, 0.1368], ["H", "2a", 0.0973, 0.4466, 0.9981], ["H", "2a", 0.0813, 0.3753, 0.6574], ["H", "2a", 0.1657, 0.0296, 0.3899], ["H", "2a", 0.1902, 0.3554, 0.5357], ["H", "2a", 0.2254, 0.3162, 0.2695], ["H", "2a", 0.2532, 0.7549, 0.7095], ["H", "2a", 0.3711, 0.4633, 0.1316], ["H", "2a", 0.3813, 0.5206, 0.8033], ["H", "2a", 0.4439, 0.2383, 0.683], ["H", "2a", 0.5106, 0.1816, 0.952], ["O", "2a", 0.0013, 0.0202, 0.7297], ["O", "2a", 0.0767, 0.6168, 0.8337], ["O", "2a", 0.2016, 0.1206, 0.6513], ["O", "2a", 0.2301, 0.7558, 1.0025], ["O", "2a", 0.2372, 0.7265, 0.5038], ["O", "2a", 0.2833, 0.2074, 0.9246], ["O", "2a", 0.397, 0.5552, 0.4256], ["N", "2a", 0.3292, 0.7066, 0.4346]], "relaxed_in": "r²SCAN+rVV10", "starting_structure": "a measured one from the Crystallography Open Database"}, "ground_state": {"method": "r²SCAN+rVV10", "program": "our DFT code", "energy_above_hull_meV_per_atom": 348, "magnetic_order": "none"}, "notes_on_the_results": {"notes": ["The remaining notes are on the crystal's structure and ground state.", "Its volume ends 8% smaller and its cell's c ends 8% shorter than in the measured structure from which it began. The calculation leaves out thermal and zero-point expansion."]}, "run_times": {"this_property": ["Our DFT code, r²SCAN+rVV10 single point with density of states (70 atoms, 36 k-points, 336-point k-mesh for the density of states): 4.0 min on 16 vCPUs (AMD EPYC)."]}}